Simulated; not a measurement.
{"formula": "BaRh2P2", "space_group": "I4/mmm", "property": "surface energy and work function", "of": {"face": "(0 0 1)", "termination": "half a plane of Ba, with P at 1.92 Å beneath it as cut"}, "method": {"name": "r²SCAN on a slab", "program": "dft", "known_error": "In our r²SCAN tests, work functions were 0.2 eV too low on average and up to 0.7 (37 faces of 16 crystals), and five elements' mean surface energies within 21% of measurement; compounds' are untested."}, "notes": ["Those differ slightly, which adds to the error of any difference between the runs, and can by itself fail a check.", "The surface stress is rough: in our test on one face of a metal, it went from 0.8 to 1.9 N/m with the mesh and the thickness.", "The cut leaves half of one plane on each side, and a face that ends in a whole plane can have very different values.", "The cut breaks 25.7 Ba–P (3.39 Å) bonds per nm², for the two new faces together.", "The slab is bare and stoichiometric. A learned potential (PET-OMat) chose its cut and starting positions, from which r²SCAN relaxed it. A reconstruction may have been missed, and no other thickness was tried."], "structure": {"cell": {"a": 3.941, "c": 12.772}, "sites": [["Ba", "2a", 0, 0, 0], ["Rh", "4d", 0, 0.5, 0.25], ["P", "4e", 0, 0, 0.3495]], "relaxed_in": "r²SCAN", "starting_structure": "a calculated one from the Materials Project", "slab": {"atoms": 20, "thickness_A": 12.8, "surface_cell": {"a": 5.57, "b": 5.57, "gamma": 90.0}}}, "values": {"surface_energy_J_per_m2": 0.69, "work_function_eV": 1.61, "tensile_surface_stress_averaged_over_directions_N_per_m": 0.9, "outer_atoms_move_out_from_slab_middle_A": {"Ba": -0.37}}, "ground_state": {"method": "r²SCAN", "program": "dft", "energy_above_hull_meV_per_atom": 0, "magnetic_order": "none"}, "run_times": {"this_property": ["The learned potential PET-OMat, first guess at the structure, which DFT may not use (5 atoms): 7 s on 4 vCPUs (AMD EPYC).", "The learned potential PET-OMat, screening and relaxations of candidate slabs, 3 runs (at most 112 atoms): from 25 s (1 face) to 1.9 min (12 faces) on 16 vCPUs, summing to 2.9 min.", "r²SCAN relaxation in a fixed cell (20 atoms, 49 k-points, cell with vacuum, 5 steps): 19 s on 16 vCPUs (AMD EPYC).", "r²SCAN single point (20 atoms, 100 k-points, cell with vacuum): 95 s on 4 vCPUs (Intel Xeon Platinum 8488C).", "r²SCAN single point, 2 runs: 66 s (5 atoms, 2,254 k-points) and 67 s (10 atoms, 1,100 k-points) on 4 vCPUs (Intel Xeon).", "r²SCAN relaxation in a fixed cell, 3 runs (cell with vacuum): from 49 s (20 atoms, 60 k-points, 6 steps) to 2.1 min (40 atoms, 30 k-points, 5 steps) on 16 vCPUs (Intel Xeon), summing to 4.0 min.", "r²SCAN single point, 4 runs: from 22 s (20 atoms, 112 k-points, cell with vacuum) to 1.8 min (40 atoms, 56 k-points, cell with vacuum) on 16 vCPUs, summing to 4.2 min.", "r²SCAN single point (5 atoms, 2,016 k-points): 43 s on 4 vCPUs (AMD EPYC).", "Together these used 3.4 vCPU-hours.", "These runs were for 4 cuts of its faces together."]}}